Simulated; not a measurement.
{"formula": "Sc4FeCu3", "space_group": "P4/mmm", "property": "magnetocrystalline anisotropy and orbital moments", "method": {"name": "r²SCAN with spin–orbit coupling, in the projected form, by second variation, summed by tetrahedra", "program": "dft", "known_error": "On 20 ferromagnetic metals in our tests, given their measured structures and orders, it had the measured easy direction for 16 and the anisotropy constant within a factor of two for 10, but another order can reverse its sign. r²SCAN has no unique form for spins that can tilt. On 60 random magnets with small cells, in the DFT code but with smearing, older PAW data and coarser k-meshes, the spin–orbit part in its multicollinear form, which we trust less, differed from the projected form's by a median of 21%, and had the other sign for 6. In the projected form, second variation came within 10% of self-consistent runs for 56 of the 58 of those that had both."}, "notes": ["The anisotropy is for 0 K, and includes the dipolar energy. We haven't tested the orbital moments against measurements.", "An element's sites are numbered as they come in the structure.", "The remaining notes are on the crystal's structure and ground state.", "r²SCAN puts the magnetic metals Cr, Fe and Co too low in energy beside many of their compounds, so one that has been made can seem unstable, most of all where that element is among its competing phases.", "r²SCAN can give a metal moments that are too large, or that the real one lacks, and can choose the wrong order."], "structure": {"cell": {"a": 3.218, "c": 13.007}, "sites": [["Sc", "2g", 0, 0, 0.121], ["Sc", "2g", 0, 0, 0.3752], ["Fe", "1c", 0.5, 0.5, 0], ["Cu", "1d", 0.5, 0.5, 0.5], ["Cu", "2h", 0.5, 0.5, 0.2498]], "relaxed_in": "r²SCAN", "starting_structure": "a calculated one from the Alexandria database"}, "values": {"anisotropy_constant_MJ_per_m3": -0.29, "anisotropy_energy_meV_per_magnetic_atom": -0.24, "easy_plane_at_right_angles_to": "c", "direction_is_clear_of_the_k_point_error": true, "orbital_moments_μB": {"spins along c": {"Fe": 0.056}, "spins along a": {"Fe": 0.062}}}, "ground_state": {"method": "r²SCAN", "program": "dft", "energy_above_hull_meV_per_atom": 60, "magnetic_order": "antiferromagnetic"}, "notes_on_the_results": {"notes": ["In the calculated order, spins are parallel out to 12.87 Å, and opposed in all of the Fe–Fe pairs at 13.01 Å and in none at 13.27 Å. The real crystal's pattern can be another.", "Spin–orbit coupling is added to the collinear state by second variation. In r²SCAN the spin moments within atomic spheres are Sc1 ±0.30, Fe ±2.37 μB.", "The spins lie in the plane at right angles to c. Along c they cost 0.243 meV per magnetic atom more, so K = −0.289 MJ/m³, to within about 0.017 from the k-points and how they are summed.", "In meV per magnetic atom, the energy along a less that along c is made of −0.233 from spin–orbit coupling in second variation with smearing, +0.019 from removing the smearing and −0.030 from the dipolar fields between the atoms (without a sample's shape). Half the change in each element's spin–orbit energy is Sc +0.007, Fe −0.252, Cu +0.017. That splits what two elements cause together equally between them, and would add up to the first part if second order were exact.", "Orbital moments are means over a site's atoms, projected on orthogonalised (Löwdin) atomic orbitals, in second variation, and positive where parallel to the atom's spin.", "The dipolar part is summed over the spin density of the run without spin–orbit coupling. It leaves out each atom's field on itself, taking an atom to be all the points that lie nearest to it. With touching spheres as the atoms, it would be −0.028 meV per magnetic atom, in place of −0.030.", "In its projected form, r²SCAN sees the spin density only along the direction that is being tested, so a tilt of the spins away from that direction has no exchange field.", "The finest k-mesh has 1,296 points. The directions' energies are summed on it by tetrahedra, which have no smearing but converge more slowly with the k-mesh. The density, the spin and orbital moments and the elements' shares have a Gaussian smearing of 0.1 eV. The PAW data and the cutoff, of 561 eV, are the defaults of the DFT code."]}, "run_times": {"this_property": ["r²SCAN single point (16 atoms, 162 k-points, spin-polarised): 63 s on 8 vCPUs (Intel Xeon).", "NumPy and SciPy, dipolar sum over the spin density: 6 s on 8 vCPUs (Intel Xeon).", "r²SCAN single point with force-theorem magnetic anisotropy, continued from the converged state, 2 runs (16 atoms, 162 k-points, spin-polarised): 67 s and 4.2 min (1,296-point k-mesh for the non-self-consistent bands) on 8 vCPUs (Intel Xeon).", "Together these used 51 vCPU-minutes."]}}